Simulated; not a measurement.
{"formula": "NaScS2", "space_group": "R-3m", "property": "Bader charges", "method": {"name": "r²SCAN, with Bader's analysis of the density", "program": "our DFT code", "known_error": "In our tests on over 100 crystals, our DFT code's and VASP's mean charges of an element differed by 0.01 e in the median, and by about 0.3 e at most, in perchlorates, where our DFT code's match a calculation with all the electrons."}, "notes": ["A Bader charge is not an oxidation state: in a salt it's usually smaller, and in an alloy it also counts how the atoms share the space.", "Our own script averages the atoms' charges, and gives any maximum of the density on a bond between two like atoms of a non-metal or metalloid to those atoms.", "The remaining notes are on the crystal's structure and ground state.", "The gap in r²SCAN is typically 20 to 30% too narrow, by our tests."], "structure": {"cell": {"a": 3.76, "c": 19.697}, "sites": [["Na", "3a", 0, 0, 0], ["Sc", "3b", 0, 0, 0.5], ["S", "6c", 0, 0, 0.2391]], "relaxed_in": "r²SCAN", "starting_structure": "a calculated one from the Materials Project"}, "values": {"mean_charges_e": {"Na": 0.86, "Sc": 1.89, "S": -1.38}, "mean_basin_volumes_Å3": {"Na": 9.0, "Sc": 10.1, "S": 30.7}}, "ground_state": {"method": "r²SCAN", "program": "our DFT code", "energy_above_hull_meV_per_atom": 0, "magnetic_order": "none"}, "run_times": {"this_property": ["Our DFT code, r²SCAN single point with Bader charges (4 atoms, 500 k-points): 4 s on 4 vCPUs (AMD EPYC)."]}}